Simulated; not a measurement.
{"formula": "Cu3Au", "space_group": "Pm-3m", "property": "relaxed structure and ground state", "method": {"name": "optB88-vdW", "program": "VASP 6.6.1", "in_general": "The crystal is relaxed with density functional theory in VASP, a plane-wave PAW code, using optB88-vdW, a nonlocal van der Waals functional, with spin. DFT starts from a learned potential's guess (PET-MAD or PET-OMat) where that lies near the starting structure, and from the starting structure too where the guess goes far. A few collinear magnetic orders are tried wherever a moment survives, and the relaxation keeps the starting symmetry unless such an order lowers it. All this is at 0 K, for perfectly ordered crystals, without zero-point energy, spin–orbit coupling or a Hubbard U. VASP gives the energies, forces and stresses, and our own optimiser moves the atoms and the cell, with the stress corrected for the finite cutoff."}, "values": {"volume_Å3_per_atom": 13.53, "density_g_per_cm3": 11.89, "formation_energy_eV_per_atom": -0.044, "band_gap_eV": 0.0, "magnetic_order": "none"}, "structure": {"cell": {"a": 3.783}, "sites": [["Cu", "3c", 0, 0.5, 0.5], ["Au", "1a", 0, 0, 0]], "relaxed_in": "optB88-vdW", "starting_structure": "a measured one from the Crystallography Open Database", "before_relaxation": {"space_group": "Pm-3m", "cell": {"a": 3.74}, "sites": [["Cu", "3c", 0, 0.5, 0.5], ["Au", "1a", 0, 0, 0]]}}, "measured": ["Measured at an unlisted temperature: a = 3.740 Å (Crystal Structures, page 89, 1973; COD 9013496). The relaxed volume is 3.5% larger."], "notes_on_the_results": {"notes": ["Relaxed Cu₃Au: space group Pm-3m, 4 atoms in the primitive cell, 13.53 Å³ per atom, 11.89 g/cm³", "Neighbours: Cu has 8 Cu at 2.67 Å and 4 Au at 2.67 Å [cuboctahedron]. Au has 12 Cu at 2.67 Å [cuboctahedron]. The shortest Au–Au distance is 3.78 Å.", "Formation energy: −0.044 eV per atom, from fcc Cu (space group Fm-3m) and fcc Au (space group Fm-3m).", "Magnetism: no moments. No lower state came from starting with parallel spins.", "Band gap (optB88-vdW): none, so it is a metal. The density of states at the Fermi level, averaged over about 0.1 eV, is 0.27 per eV per atom."]}, "run_times": {"this_calculation": ["VASP, optB88-vdW single point, 3 runs (4 atoms, light settings): from 13 s (500 k-points) to 25 s (500 k-points, spin-polarised) on 16 vCPUs, summing to 57 s.", "The learned potential PET-OMat, finite-difference Hessian to precondition DFT's relaxation, 2 runs (4 atoms): 10 to 11 s each on 4 vCPUs (AMD EPYC).", "VASP, optB88-vdW relaxation, 2 runs (4 atoms, 3 steps): 43 s (500 k-points) and 90 s (2,048 k-points) on 16 vCPUs (Intel Xeon).", "VASP, optB88-vdW single point with band energies (4 atoms, 864 k-points, bands at 85 k-points): 37 s on 16 vCPUs (AMD EPYC).", "Together these used 62 vCPU-minutes."]}}